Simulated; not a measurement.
{"formula": "Ti3PtN", "space_group": "Pm-3m", "property": "orbital make-up of the electronic states", "method": {"name": "r²SCAN, with Löwdin's projections of the states", "program": "our DFT code", "known_error": "In our tests on 61 crystals, our DFT code and VASP agreed within 0.05 eV on a centre and 1 point on a share nine times in ten, but another choice of orbitals often changes a share by 10 to 60% of itself, and typically moves a centre by 0.1 eV, or by 0.3 for an early metal's d and 0.7 for a metal's p."}, "notes": ["Our DFT code projects the states on free atoms' orbitals, made orthogonal by Löwdin's method, and our own script averages over energy, so counts and shares are approximate.", "A shell's centre is the mean energy of the middle 80% of its filled states, over all its element's atoms, and its marks are the means around their 10% and 90% points. Its count includes its share of the bonds, so a formally empty shell has one too.", "What a shell has below the lowest energy that is counted, as in the 2s bands of N, O and F, is left out, so its count can be short.", "Energies are from the Fermi level, and states are counted down to −12 eV. A shell may have gaps between its marks, so its centre is a mean and needn't be a level. Weight in a distant band can pull a mark far out, and the centre too.", "Densities of states are of both spins, and are converged to about 5%, except beside narrow peaks and in dips. Those at the Fermi level are averaged over about 0.1 eV, so beside a steep edge they take in its tail.", "The rest of the states lies in shells that aren't named, such as most elements' outer s, or in no orbital, as between the atoms. Most metals' empty p shells aren't projected on, so their neighbours' counts and shares take in part of that weight.", "These states are calculated without spin–orbit coupling, which would split Pt 5d."], "values": {"filled_shells": {"Ti 3d": {"electrons_per_atom": 2.7, "centre_eV": -2.4, "lower_mark_eV": -5.8, "upper_mark_eV": -0.5}, "Pt 5d": {"electrons_per_atom": 8.9, "centre_eV": -3.74, "lower_mark_eV": -4.6, "upper_mark_eV": -2.5}, "N 2p": {"electrons_per_atom": 4.2, "centre_eV": -5.63, "lower_mark_eV": -6.9, "upper_mark_eV": -3.8}}, "states_at_the_fermi_level_per_eV_per_atom": 0.45, "mean_states_per_eV_per_atom_in_ranges_from_the_fermi_level": {"−1.5 to 0 eV": 0.73, "−0.3 to 0 eV": 0.37, "0 to 0.3 eV": 0.98, "0 to 1.5 eV": 1.02}, "shares_at_the_fermi_level_percent": {"Ti 3d": 86, "Pt 5d": 10, "N 2p": 1, "the rest": 3}, "states_at_the_fermi_level_per_eV_per_atom_of_its_element": {"Ti 3d": 0.65, "Pt 5d": 0.23, "N 2p": 0.025}}, "structure": {"cell": {"a": 4.08}, "sites": [["Ti", "3c", 0, 0.5, 0.5], ["Pt", "1a", 0, 0, 0], ["N", "1b", 0.5, 0.5, 0.5]], "relaxed_in": "r²SCAN", "starting_structure": "a calculated one from the Alexandria database"}, "ground_state": {"method": "r²SCAN", "program": "our DFT code", "energy_above_hull_meV_per_atom": 18, "magnetic_order": "none"}, "notes_on_the_results": {"notes": ["Within 1.5 eV of the Fermi level the density of states, per eV and atom and averaged over about 0.1 eV, is highest (1.39) at +0.25 eV. It stays above half of that from +0.12 to +0.47 eV. Within 1.5 eV of the Fermi level it is lowest (0.29) at the lower end of that range.", "The remaining notes are on the crystal's structure and ground state.", "The crystal lies 18 meV per atom above another structure of this formula, one from Alexandria in space group R-3c."]}, "run_times": {"this_property": ["Our DFT code, r²SCAN single point with density of states (5 atoms, 9×9×9 k-mesh, 16×16×16 k-mesh for the density of states): 12 s on 4 vCPUs (AMD EPYC)."]}}